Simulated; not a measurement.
{"series": "dissociative adsorption, as the reaction changes (crystal: Si; face: (001)-2×1; cover of the other sites: none; strain: strained by −1.5% in its plane; at the two atoms of one dimer (bare Si and bare Si))", "what_changes": "the reaction", "about": "These values are gathered from the members' own records, and the series may have further members that aren't given here. A pair of members is compared in the methods that have both. The methods disagree on it if two put it in opposite orders, each by more than any stated margin, and it's otherwise too close to tell if one is within that margin. Signs are counted likewise. A percentage is null where the mean size is within the margin. Agreement between methods doesn't show that they're right.", "quantities": [{"quantity": "the barrier from the lowest earlier minimum on the surface to the saddle, in eV", "methods_and_checks": ["Plane-wave PAW DFT on slabs in the DFT code, with no zero-point terms. A learned potential proposed the structures, r²SCAN+rVV10 converged them, and any other method is a single point on those. This sort of step missed our check against measurements. Against 3 measured activation energies of hydrides' and HCl's sticking on Si(001) and Ge(001), with zero-point terms added and the lowest of our mechanisms for each, r²SCAN+rVV10 was off by 0.33 eV on average (98% of their mean size), and too low in each. On the same structures the error was 0.26 eV (77%) in HSE06-D3(BJ), 0.21 eV (62%) in rev-vdW-DF2, 0.19 eV (57%) in RPBE. An apparent activation energy of sticking is only a rough measure of the saddle's energy from the gas. RPBE has no dispersion term, so can put a state that dispersion binds, as it does a large adsorbed molecule, far too high. The methods' agreement is therefore also counted without it."], "members": [{"member": "AsH₃(g) → AsH₂* + H*", "r²SCAN+rVV10": 0.61, "HSE06-D3(BJ)": 0.69, "rev-vdW-DF2": 0.58, "RPBE": 0.55}, {"member": "BH₃(g) → BH₂* + H*", "note": "Its own record lists a doubt. In its lowest product a fragment is also bonded to a further atom of the surface, and other members may have missed such a form.", "r²SCAN+rVV10": 0.08, "HSE06-D3(BJ)": 0.08, "rev-vdW-DF2": 0.07, "RPBE": 0.08}, {"member": "GeH₄(g) → GeH₃* + H*", "r²SCAN+rVV10": 0.36, "HSE06-D3(BJ)": 0.37, "rev-vdW-DF2": 0.38, "RPBE": 0.38}, {"member": "PH₃(g) → PH₂* + H*", "r²SCAN+rVV10": 0.74, "HSE06-D3(BJ)": 0.84, "rev-vdW-DF2": 0.72, "RPBE": 0.68}, {"member": "SiH₂Cl₂(g) → SiHCl₂* + H*", "note": "Its own record lists a doubt.", "r²SCAN+rVV10": 0.23, "HSE06-D3(BJ)": 0.27, "rev-vdW-DF2": 0.32, "RPBE": 0.21}, {"member": "SiH₃CH₃(g) → SiH₂CH₃* + H*", "r²SCAN+rVV10": 0.29, "HSE06-D3(BJ)": 0.33, "rev-vdW-DF2": 0.36, "RPBE": 0.36}, {"member": "SiH₄(g) → SiH₃* + H*", "r²SCAN+rVV10": 0.26, "HSE06-D3(BJ)": 0.3, "rev-vdW-DF2": 0.34, "RPBE": 0.32}, {"member": "Si₂H₆(g) → Si₂H₅* + H*", "r²SCAN+rVV10": 0.18, "HSE06-D3(BJ)": 0.23, "rev-vdW-DF2": 0.26, "RPBE": 0.2}], "agreement": {"margin": 0.03, "all methods but RPBE": {"on_each_member's_sign": {"agree": 8, "disagree": 0}, "on_each_pair's_order": {"agree": 25, "disagree": 0, "too_close_to_tell": 3}}, "all methods": {"on_each_member's_sign": {"agree": 8, "disagree": 0}, "on_each_pair's_order": {"agree": 24, "disagree": 0, "too_close_to_tell": 4}}, "HSE06-D3(BJ) against r²SCAN+rVV10": {"on_each_member's_sign": {"agree": 8, "disagree": 0}, "on_each_pair's_order": {"agree": 26, "disagree": 0, "too_close_to_tell": 2}, "mean_difference": 0.045, "mean_absolute_difference_as_percent_of_the_mean_size": 13.1, "mean_absolute_difference_in_changes_between_members_as_percent_of_their_mean_size": 15.0}, "rev-vdW-DF2 against r²SCAN+rVV10": {"on_each_member's_sign": {"agree": 8, "disagree": 0}, "on_each_pair's_order": {"agree": 25, "disagree": 0, "too_close_to_tell": 3}, "mean_difference": 0.035, "mean_absolute_difference_as_percent_of_the_mean_size": 14.5, "mean_absolute_difference_in_changes_between_members_as_percent_of_their_mean_size": 23.1}, "RPBE against r²SCAN+rVV10": {"on_each_member's_sign": {"agree": 8, "disagree": 0}, "on_each_pair's_order": {"agree": 24, "disagree": 0, "too_close_to_tell": 4}, "mean_difference": 0.00375, "mean_absolute_difference_as_percent_of_the_mean_size": 11.3, "mean_absolute_difference_in_changes_between_members_as_percent_of_their_mean_size": 22.9}}}, {"quantity": "the largest rise on the whole way from the reactants to the products, any desorption included, in eV", "methods_and_checks": ["Plane-wave PAW DFT on slabs in the DFT code, with no zero-point terms. A learned potential proposed the structures, r²SCAN+rVV10 converged them, and any other method is a single point on those. This sort of step missed our check against measurements. Against 3 measured activation energies of hydrides' and HCl's sticking on Si(001) and Ge(001), with zero-point terms added and the lowest of our mechanisms for each, r²SCAN+rVV10 was off by 0.33 eV on average (98% of their mean size), and too low in each. On the same structures the error was 0.26 eV (77%) in HSE06-D3(BJ), 0.21 eV (62%) in rev-vdW-DF2, 0.19 eV (57%) in RPBE. An apparent activation energy of sticking is only a rough measure of the saddle's energy from the gas. RPBE has no dispersion term, so can put a state that dispersion binds, as it does a large adsorbed molecule, far too high. The methods' agreement is therefore also counted without it."], "members": [{"member": "AsH₃(g) → AsH₂* + H*", "r²SCAN+rVV10": 0.61, "HSE06-D3(BJ)": 0.69, "rev-vdW-DF2": 0.58, "RPBE": 0.55}, {"member": "BH₃(g) → BH₂* + H*", "note": "Its own record lists a doubt. In its lowest product a fragment is also bonded to a further atom of the surface, and other members may have missed such a form.", "r²SCAN+rVV10": 0.08, "HSE06-D3(BJ)": 0.08, "rev-vdW-DF2": 0.07, "RPBE": 0.08}, {"member": "GeH₄(g) → GeH₃* + H*", "r²SCAN+rVV10": 0.36, "HSE06-D3(BJ)": 0.37, "rev-vdW-DF2": 0.38, "RPBE": 0.38}, {"member": "PH₃(g) → PH₂* + H*", "r²SCAN+rVV10": 0.74, "HSE06-D3(BJ)": 0.84, "rev-vdW-DF2": 0.72, "RPBE": 0.68}, {"member": "SiH₂Cl₂(g) → SiHCl₂* + H*", "note": "Its own record lists a doubt.", "r²SCAN+rVV10": 0.23, "HSE06-D3(BJ)": 0.27, "rev-vdW-DF2": 0.32, "RPBE": 0.4}, {"member": "SiH₃CH₃(g) → SiH₂CH₃* + H*", "r²SCAN+rVV10": 0.29, "HSE06-D3(BJ)": 0.33, "rev-vdW-DF2": 0.36, "RPBE": 0.36}, {"member": "SiH₄(g) → SiH₃* + H*", "r²SCAN+rVV10": 0.26, "HSE06-D3(BJ)": 0.3, "rev-vdW-DF2": 0.34, "RPBE": 0.32}, {"member": "Si₂H₆(g) → Si₂H₅* + H*", "r²SCAN+rVV10": 0.18, "HSE06-D3(BJ)": 0.23, "rev-vdW-DF2": 0.26, "RPBE": 0.34}], "agreement": {"margin": 0.03, "all methods but RPBE": {"on_each_member's_sign": {"agree": 8, "disagree": 0}, "on_each_pair's_order": {"agree": 25, "disagree": 0, "too_close_to_tell": 3}}, "all methods": {"on_each_member's_sign": {"agree": 8, "disagree": 0}, "on_each_pair's_order": {"agree": 21, "disagree": 1, "too_close_to_tell": 6}}, "HSE06-D3(BJ) against r²SCAN+rVV10": {"on_each_member's_sign": {"agree": 8, "disagree": 0}, "on_each_pair's_order": {"agree": 26, "disagree": 0, "too_close_to_tell": 2}, "mean_difference": 0.045, "mean_absolute_difference_as_percent_of_the_mean_size": 13.1, "mean_absolute_difference_in_changes_between_members_as_percent_of_their_mean_size": 15.0}, "rev-vdW-DF2 against r²SCAN+rVV10": {"on_each_member's_sign": {"agree": 8, "disagree": 0}, "on_each_pair's_order": {"agree": 25, "disagree": 0, "too_close_to_tell": 3}, "mean_difference": 0.035, "mean_absolute_difference_as_percent_of_the_mean_size": 14.5, "mean_absolute_difference_in_changes_between_members_as_percent_of_their_mean_size": 23.1}, "RPBE against r²SCAN+rVV10": {"on_each_member's_sign": {"agree": 8, "disagree": 0}, "on_each_pair's_order": {"agree": 21, "disagree": 1, "too_close_to_tell": 6}, "mean_difference": 0.045, "mean_absolute_difference_as_percent_of_the_mean_size": 21.8, "mean_absolute_difference_in_changes_between_members_as_percent_of_their_mean_size": 41.2}}}, {"quantity": "the saddle's energy from the gas, in eV", "methods_and_checks": ["Plane-wave PAW DFT on slabs in the DFT code, with no zero-point terms. A learned potential proposed the structures, r²SCAN+rVV10 converged them, and any other method is a single point on those. This sort of step missed our check against measurements. Against 3 measured activation energies of hydrides' and HCl's sticking on Si(001) and Ge(001), with zero-point terms added and the lowest of our mechanisms for each, r²SCAN+rVV10 was off by 0.33 eV on average (98% of their mean size), and too low in each. On the same structures the error was 0.26 eV (77%) in HSE06-D3(BJ), 0.21 eV (62%) in rev-vdW-DF2, 0.19 eV (57%) in RPBE. An apparent activation energy of sticking is only a rough measure of the saddle's energy from the gas. RPBE has no dispersion term, so can put a state that dispersion binds, as it does a large adsorbed molecule, far too high. The methods' agreement is therefore also counted without it."], "members": [{"member": "AsH₃(g) → AsH₂* + H*", "r²SCAN+rVV10": -0.41, "HSE06-D3(BJ)": -0.53, "rev-vdW-DF2": -0.28, "RPBE": 0.14}, {"member": "BH₃(g) → BH₂* + H*", "note": "Its own record lists a doubt. In its lowest product a fragment is also bonded to a further atom of the surface, and other members may have missed such a form.", "r²SCAN+rVV10": -2.08, "HSE06-D3(BJ)": -2.03, "rev-vdW-DF2": -1.85, "RPBE": -1.51}, {"member": "GeH₄(g) → GeH₃* + H*", "r²SCAN+rVV10": -0.1, "HSE06-D3(BJ)": -0.18, "rev-vdW-DF2": -0.02, "RPBE": 0.35}, {"member": "PH₃(g) → PH₂* + H*", "r²SCAN+rVV10": -0.56, "HSE06-D3(BJ)": -0.6, "rev-vdW-DF2": -0.42, "RPBE": -0.01}, {"member": "SiH₂Cl₂(g) → SiHCl₂* + H*", "note": "Its own record lists a doubt.", "r²SCAN+rVV10": -0.23, "HSE06-D3(BJ)": -0.36, "rev-vdW-DF2": -0.14, "RPBE": 0.4}, {"member": "SiH₃CH₃(g) → SiH₂CH₃* + H*", "r²SCAN+rVV10": -0.29, "HSE06-D3(BJ)": -0.37, "rev-vdW-DF2": -0.16, "RPBE": 0.32}, {"member": "SiH₄(g) → SiH₃* + H*", "r²SCAN+rVV10": -0.15, "HSE06-D3(BJ)": -0.21, "rev-vdW-DF2": -0.03, "RPBE": 0.33}, {"member": "Si₂H₆(g) → Si₂H₅* + H*", "r²SCAN+rVV10": -0.45, "HSE06-D3(BJ)": -0.61, "rev-vdW-DF2": -0.33, "RPBE": 0.34}], "agreement": {"margin": 0.03, "all methods but RPBE": {"on_each_member's_sign": {"agree": 6, "disagree": 0, "too_close_to_tell": 2}, "on_each_pair's_order": {"agree": 25, "disagree": 0, "too_close_to_tell": 3}}, "all methods": {"on_each_member's_sign": {"agree": 1, "disagree": 6, "too_close_to_tell": 1}, "on_each_pair's_order": {"agree": 17, "disagree": 3, "too_close_to_tell": 8}}, "HSE06-D3(BJ) against r²SCAN+rVV10": {"on_each_member's_sign": {"agree": 8, "disagree": 0}, "on_each_pair's_order": {"agree": 25, "disagree": 0, "too_close_to_tell": 3}, "mean_difference": -0.0775, "mean_absolute_difference_as_percent_of_the_mean_size": 16.9, "mean_absolute_difference_in_changes_between_members_as_percent_of_their_mean_size": 12.6}, "rev-vdW-DF2 against r²SCAN+rVV10": {"on_each_member's_sign": {"agree": 6, "disagree": 0, "too_close_to_tell": 2}, "on_each_pair's_order": {"agree": 26, "disagree": 0, "too_close_to_tell": 2}, "mean_difference": 0.13, "mean_absolute_difference_as_percent_of_the_mean_size": 24.4, "mean_absolute_difference_in_changes_between_members_as_percent_of_their_mean_size": 8.0}, "RPBE against r²SCAN+rVV10": {"on_each_member's_sign": {"agree": 1, "disagree": 6, "too_close_to_tell": 1}, "on_each_pair's_order": {"agree": 19, "disagree": 3, "too_close_to_tell": 6}, "mean_difference": 0.579, "mean_absolute_difference_as_percent_of_the_mean_size": 108.4, "mean_absolute_difference_in_changes_between_members_as_percent_of_their_mean_size": 20.0}}}, {"quantity": "the adsorption energy, in eV", "methods_and_checks": ["Plane-wave PAW DFT on slabs in the DFT code, with no zero-point terms. A learned potential proposed the structures, r²SCAN+rVV10 converged them, and any other method is a single point on those. This sort of step missed our check against measurements. Against 3 measured activation energies of hydrides' and HCl's sticking on Si(001) and Ge(001), with zero-point terms added and the lowest of our mechanisms for each, r²SCAN+rVV10 was off by 0.33 eV on average (98% of their mean size), and too low in each. On the same structures the error was 0.26 eV (77%) in HSE06-D3(BJ), 0.21 eV (62%) in rev-vdW-DF2, 0.19 eV (57%) in RPBE. An apparent activation energy of sticking is only a rough measure of the saddle's energy from the gas. RPBE has no dispersion term, so can put a state that dispersion binds, as it does a large adsorbed molecule, far too high. The methods' agreement is therefore also counted without it."], "members": [{"member": "AsH₃(g) → AsH₂* + H*", "r²SCAN+rVV10": -1.01, "HSE06-D3(BJ)": -1.23, "rev-vdW-DF2": -0.86, "RPBE": -0.41}, {"member": "BH₃(g) → BH₂* + H*", "note": "Its own record lists a doubt. In its lowest product a fragment is also bonded to a further atom of the surface, and other members may have missed such a form.", "r²SCAN+rVV10": -2.15, "HSE06-D3(BJ)": -2.1, "rev-vdW-DF2": -1.92, "RPBE": -1.6}, {"member": "GeH₄(g) → GeH₃* + H*", "r²SCAN+rVV10": -0.46, "HSE06-D3(BJ)": -0.56, "rev-vdW-DF2": -0.41, "RPBE": -0.03}, {"member": "PH₃(g) → PH₂* + H*", "r²SCAN+rVV10": -1.3, "HSE06-D3(BJ)": -1.45, "rev-vdW-DF2": -1.14, "RPBE": -0.69}, {"member": "SiH₂Cl₂(g) → SiHCl₂* + H*", "note": "Its own record lists a doubt.", "r²SCAN+rVV10": -0.46, "HSE06-D3(BJ)": -0.64, "rev-vdW-DF2": -0.46, "RPBE": 0.18}, {"member": "SiH₃CH₃(g) → SiH₂CH₃* + H*", "r²SCAN+rVV10": -0.58, "HSE06-D3(BJ)": -0.69, "rev-vdW-DF2": -0.52, "RPBE": -0.05}, {"member": "SiH₄(g) → SiH₃* + H*", "r²SCAN+rVV10": -0.41, "HSE06-D3(BJ)": -0.52, "rev-vdW-DF2": -0.36, "RPBE": 0.01}, {"member": "Si₂H₆(g) → Si₂H₅* + H*", "r²SCAN+rVV10": -0.63, "HSE06-D3(BJ)": -0.84, "rev-vdW-DF2": -0.6, "RPBE": 0.15}], "agreement": {"margin": 0.03, "all methods but RPBE": {"on_each_member's_sign": {"agree": 8, "disagree": 0}, "on_each_pair's_order": {"agree": 27, "disagree": 0, "too_close_to_tell": 1}}, "all methods": {"on_each_member's_sign": {"agree": 4, "disagree": 2, "too_close_to_tell": 2}, "on_each_pair's_order": {"agree": 21, "disagree": 5, "too_close_to_tell": 2}}, "HSE06-D3(BJ) against r²SCAN+rVV10": {"on_each_member's_sign": {"agree": 8, "disagree": 0}, "on_each_pair's_order": {"agree": 27, "disagree": 0, "too_close_to_tell": 1}, "mean_difference": -0.129, "mean_absolute_difference_as_percent_of_the_mean_size": 16.1, "mean_absolute_difference_in_changes_between_members_as_percent_of_their_mean_size": 14.9}, "rev-vdW-DF2 against r²SCAN+rVV10": {"on_each_member's_sign": {"agree": 8, "disagree": 0}, "on_each_pair's_order": {"agree": 27, "disagree": 0, "too_close_to_tell": 1}, "mean_difference": 0.0913, "mean_absolute_difference_as_percent_of_the_mean_size": 10.4, "mean_absolute_difference_in_changes_between_members_as_percent_of_their_mean_size": 14.2}, "RPBE against r²SCAN+rVV10": {"on_each_member's_sign": {"agree": 4, "disagree": 2, "too_close_to_tell": 2}, "on_each_pair's_order": {"agree": 21, "disagree": 4, "too_close_to_tell": 3}, "mean_difference": 0.57, "mean_absolute_difference_as_percent_of_the_mean_size": 65.1, "mean_absolute_difference_in_changes_between_members_as_percent_of_their_mean_size": 21.3}}}, {"quantity": "the reaction energy, in eV", "methods_and_checks": ["Plane-wave PAW DFT on slabs in the DFT code, with no zero-point terms. A learned potential proposed the structures, r²SCAN+rVV10 converged them, and any other method is a single point on those. This sort of step missed our check against measurements. Against 3 measured activation energies of hydrides' and HCl's sticking on Si(001) and Ge(001), with zero-point terms added and the lowest of our mechanisms for each, r²SCAN+rVV10 was off by 0.33 eV on average (98% of their mean size), and too low in each. On the same structures the error was 0.26 eV (77%) in HSE06-D3(BJ), 0.21 eV (62%) in rev-vdW-DF2, 0.19 eV (57%) in RPBE. An apparent activation energy of sticking is only a rough measure of the saddle's energy from the gas. RPBE has no dispersion term, so can put a state that dispersion binds, as it does a large adsorbed molecule, far too high. The methods' agreement is therefore also counted without it."], "members": [{"member": "AsH₃(g) → AsH₂* + H*", "r²SCAN+rVV10": -2.49, "HSE06-D3(BJ)": -2.58, "rev-vdW-DF2": -2.25, "RPBE": -1.82}, {"member": "BH₃(g) → BH₂* + H*", "note": "Its own record lists a doubt. In its lowest product a fragment is also bonded to a further atom of the surface, and other members may have missed such a form.", "r²SCAN+rVV10": -2.49, "HSE06-D3(BJ)": -2.39, "rev-vdW-DF2": -2.24, "RPBE": -1.83}, {"member": "GeH₄(g) → GeH₃* + H*", "r²SCAN+rVV10": -2.38, "HSE06-D3(BJ)": -2.44, "rev-vdW-DF2": -2.15, "RPBE": -1.76}, {"member": "PH₃(g) → PH₂* + H*", "r²SCAN+rVV10": -2.35, "HSE06-D3(BJ)": -2.4, "rev-vdW-DF2": -2.11, "RPBE": -1.7}, {"member": "SiH₂Cl₂(g) → SiHCl₂* + H*", "note": "Its own record lists a doubt. In RPBE another of its products lies lower.", "r²SCAN+rVV10": -2.45, "HSE06-D3(BJ)": -2.6, "rev-vdW-DF2": -2.25, "RPBE": -1.55}, {"member": "SiH₃CH₃(g) → SiH₂CH₃* + H*", "r²SCAN+rVV10": -2.32, "HSE06-D3(BJ)": -2.41, "rev-vdW-DF2": -2.1, "RPBE": -1.61}, {"member": "SiH₄(g) → SiH₃* + H*", "r²SCAN+rVV10": -2.24, "HSE06-D3(BJ)": -2.31, "rev-vdW-DF2": -2.02, "RPBE": -1.65}, {"member": "Si₂H₆(g) → Si₂H₅* + H*", "r²SCAN+rVV10": -2.51, "HSE06-D3(BJ)": -2.68, "rev-vdW-DF2": -2.28, "RPBE": -1.56}], "agreement": {"margin": 0.03, "all methods but RPBE": {"on_each_member's_sign": {"agree": 8, "disagree": 0}, "on_each_pair's_order": {"agree": 16, "disagree": 2, "too_close_to_tell": 10}}, "all methods": {"on_each_member's_sign": {"agree": 8, "disagree": 0}, "on_each_pair's_order": {"agree": 7, "disagree": 13, "too_close_to_tell": 8}}, "HSE06-D3(BJ) against r²SCAN+rVV10": {"on_each_member's_sign": {"agree": 8, "disagree": 0}, "on_each_pair's_order": {"agree": 17, "disagree": 2, "too_close_to_tell": 9}, "mean_difference": -0.0725, "mean_absolute_difference_as_percent_of_the_mean_size": 4.1, "mean_absolute_difference_in_changes_between_members_as_percent_of_their_mean_size": 77.4}, "rev-vdW-DF2 against r²SCAN+rVV10": {"on_each_member's_sign": {"agree": 8, "disagree": 0}, "on_each_pair's_order": {"agree": 20, "disagree": 0, "too_close_to_tell": 8}, "mean_difference": 0.229, "mean_absolute_difference_as_percent_of_the_mean_size": 9.5, "mean_absolute_difference_in_changes_between_members_as_percent_of_their_mean_size": 15.8}, "RPBE against r²SCAN+rVV10": {"on_each_member's_sign": {"agree": 8, "disagree": 0}, "on_each_pair's_order": {"agree": 13, "disagree": 9, "too_close_to_tell": 6}, "mean_difference": 0.719, "mean_absolute_difference_as_percent_of_the_mean_size": 29.9, "mean_absolute_difference_in_changes_between_members_as_percent_of_their_mean_size": 127.2}}}]}